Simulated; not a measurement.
{"formula": "LaY2Pt", "space_group": "Pnma", "property": "magnetic ordering temperature, exchange couplings and magnons", "method": {"name": "r²SCAN linear response, with a classical Monte Carlo", "program": "The DFT code and UppASD 6.0.2"}, "notes": ["The spins are turned slightly, with all the electrons free to relax, and the energy is mapped on E = −Σ J e·e over pairs of unit vectors, so a positive J favours parallel spins.", "The Curie–Weiss temperature is much rougher than an ordering temperature, and can have the wrong sign where couplings compete.", "A coupling's neighbours are the number of such pairs that an atom of its first site has, on average.", "The values leave out spin–orbit coupling."], "caution": "Some of these results are doubtful; see the notes after them.", "structure": {"cell": {"a": 7.187, "b": 10.037, "c": 6.588}, "sites": [["La", "4c", 0.0325, 0.25, 0.1373], ["Y", "8d", 0.1696, 0.0654, 0.6769], ["Pt", "4c", 0.3815, 0.25, 0.9296]], "relaxed_in": "r²SCAN", "starting_structure": "a calculated one from the Alexandria database"}, "values": {"curie_temperature_K": 48, "mean_field_temperature_K": 56, "curie_weiss_temperature_K": 55, "model_keeps_the_order": true, "magnon_bandwidth_meV": 158, "mean_spins_with_what_they_induce_μB": {"La": 0.3, "Y": 0.25}, "chief_couplings": [{"pair": "Y–Y", "distance_Å": 3.62, "neighbours": 1, "J_meV": 1.35}, {"pair": "Y–Y", "distance_Å": 3.71, "neighbours": 1, "J_meV": -0.61}, {"pair": "Y–Y", "distance_Å": 3.73, "neighbours": 2, "J_meV": 1.62}, {"pair": "Y–Y", "distance_Å": 3.73, "neighbours": 2, "J_meV": 0.82}, {"pair": "Y–Y", "distance_Å": 5.45, "neighbours": 1, "J_meV": -0.66}, {"pair": "La–Y", "distance_Å": 3.69, "neighbours": 2, "J_meV": 1.46}, {"pair": "La–Y", "distance_Å": 3.69, "neighbours": 2, "J_meV": -0.07}, {"pair": "La–Y", "distance_Å": 3.81, "neighbours": 2, "J_meV": 0.72}, {"pair": "La–Y", "distance_Å": 3.83, "neighbours": 2, "J_meV": 1.27}, {"pair": "La–Y", "distance_Å": 4.13, "neighbours": 2, "J_meV": 0.77}]}, "ground_state": {"method": "r²SCAN", "program": "dft", "energy_above_hull_meV_per_atom": null, "magnetic_order": "ferromagnetic"}, "notes_on_the_results": {"notes": ["No d or f shell in it has a moment of over 0.25 μB, so the model takes the atoms with the largest moments for its spins. Such moments needn't act as rigid spins, so its temperatures may be far off.", "In this calculation it is a metal.", "All of one atom's couplings add up to: La +17.3, Y +12.5 meV. The model fades them out between 12 and 24 Å, and each sum is of the faded ones, though the chief couplings are given whole. Couplings that aren't listed change these sums markedly.", "In the model this order is stable against every small turn, so no spiral, canting or other order lies lower.", "Moments this small change their size as they turn, which the model leaves out, so the temperatures may be wrong by a factor of two or more. Couplings that oppose this order cancel 34% of those that favour it. The Monte Carlo's figure is sensitive to errors in that share.", "The magnons are from linear spin-wave theory without anisotropy, and the stiffness D of ħω = Dq² is 662 meV Å², the geometric mean of three principal values that run from 510 to 910. That is an exchange stiffness A of 1.8 pJ/m. But the long waves depend too much on distant couplings for that to be given as a value. The higher magnons would be broadened by the electrons' spin flips. The model holds these small moments at a fixed size, so its magnons may be far off.", "The response is on a k-mesh of 192 points, with a smearing of 0.1 eV.", "A metal's distant couplings converge slowly. In our test on 142 metals of up to 16 atoms, by the force theorem, a k-mesh 1.5 times as fine, with the couplings faded out by 36 Å, changed the mean-field temperature by a median 1%. It changed those stiffnesses and magnon speeds that we would give as values by a median 3%, and one in ten by over 14%, and it reversed the order's stability against small turns in 9 of the metals.", "The remaining notes are on the crystal's structure and ground state.", "The energy above the hull isn't given, since it didn't pass our checks.", "DFT often gives a metal weak moments that the real one lacks, so this one's may not be real."]}, "run_times": {"this_property": ["r²SCAN single point (16 atoms, 36 k-points, spin-polarised, light settings): 39 s on 4 vCPUs (AMD EPYC).", "r²SCAN single point with exchange couplings (16 atoms, 192 k-points, spin-polarised): 31 min on 60 vCPUs (Intel Xeon).", "UppASD, classical Heisenberg Monte Carlo temperature scan with the model's ground state and spin waves (12 spins and 8,724 couplings per cell, supercells of some thousands of spins): 4.9 min on 4 vCPUs (Intel Xeon).", "Together these used 31 vCPU-hours."]}}